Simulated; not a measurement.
{"property": "adsorption energy", "adsorbate": "EtSH", "adsorbate_name": "ethanethiol", "adsorbate_formula": "C2H6S", "surface": "TiN(111), with a full layer of F in the places of the next N", "series": ["Adsorption of EtSH on TiN(111), changing how the surface is ended"], "definition": "The energy of the slab with one adsorbate, less those of the relaxed clean slab and the free adsorbate, so that a negative one means binding. It has no zero-point, thermal or spin–orbit term.", "method": "Plane-wave PAW DFT in our DFT code, with a dipole correction and Gaussian smearing of 0.2 eV, extrapolated to none. r²SCAN+rVV10 relaxed the slabs at a cutoff of 570 eV with a shifted 2×2 mesh, and their energies are single points with a shifted 3×3 mesh. rev-vdW-DF2 and vdW-DF2 each relaxed the lowest structure and its references again, with no search of its own (so a looser form may be lower in it) and with the slab scaled to its own lattice, at 510 eV (570 for vdW-DF2). VASP 6.6.1 repeated the main single points at 600 eV, from two starts of the spins and with a free moment. Its slabs had real-space projectors, and each of their starts began with a rough run in RPBE. The free adsorbate is in a box, at Γ with 0.01 eV of smearing, relaxed from a conformer that the learned potential OrbMol chose. Our DFT code's cutoffs are the middle of a smooth edge, and its single points have its search for lower electronic states. The slab's runs have no spin.", "slab": "The slab was cut from the bulk crystal, with 7 atomic layers, of which 4 are Ti. The lowest 3 are held at the bulk's places. A held layer of O covers its back. Its cell has 48 Ti, 36 N, 12 F and 12 O, and one adsorbate on one side, which is 1.08 per nm².", "search": "The learned potential PET-MAD with D3 and another learned potential proposed poses from 240 starts and 48 further moves. DFT took a few steps in 10 trials, and went on to relax 4. The search was for the whole molecule, and didn't look for its reactions, whose products may lie much lower. Starts were put in contact, so a barrier may lie between the gas and a structure here.", "known_errors": "This sort of face wasn't checked against measurements. On others r²SCAN+rVV10 mostly bound small adsorbates too strongly, with mean errors of 23% for atoms, radicals and CO on bare metals, 31% for other molecules there and 41% on bare conducting compounds. Against the RPA on its own structures, on Cu, Ru, Mo and TiN, r²SCAN+rVV10 bound molecules more strongly by 0.42 eV on average (44%, in 38 cases), and atoms and radicals by 0.45 eV (12%, in 17). rev-vdW-DF2 did so by 21% and 13%. In 70 random cases, two searches that were at least as thorough as this one differed by over 0.05 eV in five (by up to 1.2 eV, or about 50%), and in a sixth only one of them found a minimum with the molecule whole. So a lower structure is missed in a few per cent or more. In 25 cases, 1.3 to 2 times the area moved the energy by 0.02 eV on average (1%), and 0.19 at most. On ten metallic faces two more held layers moved CO's and O's energies by 0.06 eV on average (2%), and by 0.13 at most.", "notes": ["The full, ordered layer is an idealised ending."], "adsorption_energy_eV": {"r²SCAN+rVV10": -0.3, "rev-vdW-DF2": -0.25, "vdW-DF2": -0.3, "r²SCAN+rVV10 in VASP": -0.31}, "agreement": "The 3 functionals agree on the sign. They span 0.05 eV, or 17% of r²SCAN+rVV10's value.", "in_r²SCAN+rVV10": {"geometry": {"about": "A bond here is a distance within 0.4 Å of the sum of two covalent radii, or 0.3 Å with H.", "binding": "No atom of it is within bonding distance of the surface, and it has no ordinary hydrogen bond.", "pair_that_comes_nearest_to_a_bond_ang": {"adsorbate H to surface F": 2.49}, "height_of_its_lowest_C_over_the_outermost_F_ang": 2.94, "largest_move_in_the_slab_but_for_H_ang": {"F": 0.02}, "shortest_distance_to_its_periodic_images_ang": 6.88}, "parts_of_the_energy_eV": {"straining_the_slab": 0.01, "straining_the_adsorbate": 0.0, "joining_the_two_in_those_shapes": -0.31}, "rVV10's_term_within_the_whole_eV": -0.24, "bader_charges_e": {"net_on_the_adsorbate's_atoms": 0.02}, "dipole_of_the_free_adsorbate_debye": 1.72, "work_function_clean_and_covered_eV": [4.33, 4.52], "structure": {"about": "In Å, from the slab's nearest atom, with z along the outward normal.", "cell_ang": [[10.347, 0.0, 0.0], [-5.174, 8.961, 0.0], [0.0, 0.0, 30.0]], "adsorbate": ["C 1.51 -2.26 2.99", "C 1.87 -0.79 2.88", "S 3.66 -0.46 2.99", "H 0.43 -2.39 2.93", "H 1.96 -2.83 2.17", "H 1.87 -2.69 3.93", "H 1.49 -0.35 1.96", "H 1.45 -0.22 3.71", "H 4.03 -1.34 2.05"], "nearest_atoms_of_the_slab": ["F 0.00 0.00 0.00", "F 2.58 -1.52 -0.13", "F 5.20 -0.04 -0.06", "F 2.56 -4.49 -0.04", "F 5.17 -2.98 0.01", "F 2.55 1.49 -0.04", "F 0.01 -3.02 -0.05", "Ti 0.79 -1.49 -1.30", "Ti 3.47 0.04 -1.30", "Ti 0.85 1.45 -1.31", "Ti 3.50 -3.06 -1.30"]}}, "as_the_other_functionals_relaxed_it": {"rev-vdW-DF2": {"lattice_longer_by_percent": 0.1, "distance_from_its_H_to_F_ang": 2.62}, "vdW-DF2": {"lattice_longer_by_percent": 2.5, "distance_from_its_H_to_F_ang": 2.59}}, "orbital_levels_from_the_vacuum_eV": {"about": "An empty level within 1.2 eV of the vacuum is left out.", "r²SCAN+rVV10": {"free_adsorbate": {"highest_filled": -5.78}}}, "runs_below": "They are those on the slab with its adsorbate, and any that ran out of memory. The references' had like inputs, and are left out with their warnings. The first steps were stopped after six on purpose, which our DFT code can call a failure.", "run_times": ["relaxations with a learned potential, and not DFT (117 atoms): 15 s on one shared H100.", "search for poses with the learned potential PET-MAD-S 1.6.0 and D3 (117 atoms): 839 s on 16 vCPUs (Intel Xeon).", "r²SCAN+rVV10 first steps from several poses in our DFT code, 3 runs (117 atoms): 957 to 1,350 s each on 8 vCPUs (AMD EPYC, Intel Xeon).", "r²SCAN+rVV10 relaxation in our DFT code, 4 runs (117 atoms): 150 to 785 s each on 8 vCPUs (Intel Xeon).", "run in our DFT code that needed more memory, 2 runs: 495 to 920 s each on 8 vCPUs (AMD EPYC).", "r²SCAN+rVV10 single point in our DFT code (117 atoms): 469 s on 16 vCPUs (Intel Xeon).", "r²SCAN+rVV10 single point in our DFT code, 3 runs (117 atoms): 438 to 1,181 s each on 8 vCPUs (AMD EPYC, Intel Xeon).", "rev-vdW-DF2 relaxation in our DFT code (117 atoms): 155 s on 8 vCPUs (AMD EPYC).", "rev-vdW-DF2 single point in our DFT code (117 atoms): 203 s on 8 vCPUs (Intel Xeon).", "vdW-DF2 relaxation in our DFT code (117 atoms): 541 s on 8 vCPUs (AMD EPYC).", "vdW-DF2 single point in our DFT code (117 atoms): 236 s on 8 vCPUs (Intel Xeon)."]}